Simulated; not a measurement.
{"formula": "La2CuRuO6", "space_group": "P-1", "property": "orbital make-up of the electronic states", "method": {"name": "r²SCAN+U (U = 3 eV on Cu), with Löwdin's projections of the states", "program": "our DFT code", "known_error": "In our tests on eleven compounds of Cr to Ni, VASP's U, which acts on other orbitals than our DFT code's, gave the d states 1 to 9 points more of the valence edge, in one made the lowest empty state another band's, and moved the d states' centre up by up to 0.4 eV and the anion's p down by up to 0.6 in the five where those were compared, while another choice of orbitals often changes a share by 10 to 60% of itself."}, "notes": ["Our DFT code projects the states on free atoms' orbitals, made orthogonal by Löwdin's method, and our own script averages over energy, so counts and shares are approximate.", "A shell's centre is the mean energy of the middle 80% of its filled states, over all its element's atoms, and its marks are the means around their 10% and 90% points. Its count includes its share of the bonds, so a formally empty shell has one too.", "What a shell has below the lowest energy that is counted, as in the 2s bands of N, O and F, is left out, so its count can be short.", "Energies are from the valence-band top, and states are counted down to −12 eV. A shell may have gaps between its marks, so its centre is a mean and needn't be a level. Weight in a distant band can pull a mark far out, and the centre too.", "The U lowers the filled states of the shell that it acts on and raises the empty ones, so these figures depend on its size.", "The shares of the highest filled and the lowest empty state are means over any states that are degenerate with them. Those within 0.3 eV can differ, since a flatter band nearby can outweigh that state.", "The rest of the states lies in shells that aren't named, such as most elements' outer s, or in no orbital, as between the atoms. Most metals' empty p shells aren't projected on, so their neighbours' counts and shares take in part of that weight.", "The d shell of La is wide enough to take in part of the neighbours' states, so its weight in the filled states can be too high.", "The f shell of La is empty in the free atom, so its count is mixed in from other states, and its weight in the filled states depends much on the projection.", "The remaining notes are on the crystal's structure and ground state.", "r²SCAN+U can choose the wrong magnetic order, or give one to a crystal that really has none.", "Where Cu is beyond divalent, the gap and the moments can be false: r²SCAN with a U gave both to LaCuO₃, whose films are paramagnetic metals (Wang et al., arXiv:2504.07369, 2025)."], "caution": "The crystal's structure or ground state is in some doubt; see the notes after the results.", "structure": {"cell": {"a": 5.396, "b": 5.53, "c": 5.633, "alpha": 119.3, "beta": 116.95, "gamma": 90.16}, "sites": [["La", "2i", 0.2485, 0.7403, 0.5009], ["Cu", "1a", 0, 0, 0], ["Ru", "1e", 0.5, 0.5, 0], ["O", "2i", 0.1786, 0.6809, 0.8906], ["O", "2i", 0.2669, 0.1769, 0.5336], ["O", "2i", 0.3212, 0.2922, 0.1065]], "relaxed_in": "r²SCAN+U (U = 3 eV on Cu)", "starting_structure": "a calculated one from the Alexandria database"}, "values": {"filled_shells": {"La 5d": {"electrons_per_atom": 1.1, "centre_eV": -4.36, "lower_mark_eV": -6.4, "upper_mark_eV": -2.0}, "La 4f": {"electrons_per_atom": 0.2, "centre_eV": -3.43, "lower_mark_eV": -5.7, "upper_mark_eV": -1.5}, "Cu 3d": {"electrons_per_atom": 9.3, "centre_eV": -4.23, "lower_mark_eV": -6.2, "upper_mark_eV": -2.1}, "Ru 4d": {"electrons_per_atom": 5.8, "centre_eV": -4.0, "lower_mark_eV": -6.8, "upper_mark_eV": -0.5}, "O 2p": {"electrons_per_atom": 4.9, "centre_eV": -4.01, "lower_mark_eV": -6.4, "upper_mark_eV": -2.0}}, "shares_within_0.3_eV_of_the_valence_band_top_percent": {"Ru 4d": 55, "O 2p": 27, "Cu 3d": 11, "La 5d": 3, "La 4f": 1, "the rest": 3}, "shares_within_0.3_eV_of_the_conduction_band_bottom_percent": {"Ru 4d": 50, "O 2p": 24, "Cu 3d": 17, "La 5d": 3, "La 4f": 1, "the rest": 3}, "shares_of_the_highest_filled_state_percent": {"Ru 4d": 62, "O 2p": 30, "La 5d": 3, "La 4f": 2, "Cu 3d": 1, "the rest": 3}, "shares_of_the_lowest_empty_state_percent": {"Ru 4d": 58, "O 2p": 23, "Cu 3d": 9, "La 5d": 4, "La 4f": 2, "the rest": 3}}, "ground_state": {"method": "r²SCAN+U", "program": "our DFT code", "energy_above_hull_meV_per_atom": 34, "magnetic_order": "antiferromagnetic"}, "notes_on_the_results": {"notes": ["The remaining notes are on the crystal's structure and ground state.", "The crystal's relaxation began in space group C2/m with 10 atoms in the primitive cell, and didn't keep that symmetry.", "Against the structure on which the magnetic orders were first compared, the lowest one's relaxation strains the crystal by up to 1.9% and shifts atoms by up to 0.12 Å.", "The electrons with a U may settle in several states, and this is the lowest that a search found in this cell.", "The crystal has moments on Ru, which has no U, and in our tests on such compounds the gap in r²SCAN+U was typically a third of HSE06's.", "The ground state leaves out spin–orbit coupling, which is strong on Ru, and can change or remove the moments, and with them the order and any gap."]}, "run_times": {"this_property": ["Our DFT code, r²SCAN+U single point with density of states (20 atoms, 100 k-points, 700-point k-mesh for the density of states, spin-polarised): 4.7 min on 16 vCPUs (AMD EPYC)."]}}